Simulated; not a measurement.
{"molecule": "Ru(EtCp)(CO)2", "what": "How dicarbonyl(ethylcyclopentadienyl)ruthenium ionises, takes up an electron and breaks into ions, in the gas", "formula": "C9H9O2Ru", "ligands": {"EtCp": "ethylcyclopentadienyl", "CO": "carbonyl"}, "about": "Each species is calculated as one molecule in vacuum, in its lowest form found. Molecules are chosen to fill series, and some have never been made.", "series": ["The ions of M(EtCp)(CO)2, in the gas", "The ions of Ru(CO)2X, in the gas", "The ions of Ru(EtCp)(CO)ₙ, in the gas", "Ions by the loss of EtCp from M(EtCp)(CO)2, in the gas", "Ions by the loss of X from Ru(CO)2X, in the gas", "Ions by the loss of EtCp from Ru(EtCp)(CO)ₙ, in the gas", "Ions by the loss of CO from M(EtCp)(CO)2, in the gas", "Ions by the loss of CO from Ru(CO)2X, in the gas"], "method": {"program": "PySCF 2.15.1, with density fitting. Our own code converges most of its orbitals, by direct minimisation, moves the atoms, and does some of its sums in a faster order.", "structures": "Relaxed in ωB97X-D3(BJ) and def2-TZVP (def2-SVP on C and H past 12 atoms), with core potentials beyond Kr, and with diffuse s and p functions for an anion. Differences of its forces gave the harmonic vibrations. Hirshfeld's charges and spins rest on spherical, spin-restricted Hartree–Fock atoms in their ground configurations, with fractional fillings.", "search": "A neutral's shapes, conformers and spins were searched with the learned potential OrbMol-v2, and then with DFT. Each ion was relaxed in its likely spins, first in def2-SVP, from the neutral's structure, from forms that the potential proposed and, with up to 8 atoms, from stretched and bent ones. It's the lowest form that any start reached, even if its bonds changed. Other isomers weren't searched for, and may lie lower. For Ru(EtCp)(CO)2⁺, a low form with other bonds that the search had passed over was then tried in ωB97M-V. Whatever its spin, such a further form is given only if, with the shared terms, it's over 0.05 eV below the first in ωB97M-V, and below it in another functional too.", "energies": "Differences of single points on those structures, with all electrons and scalar relativity (X2C), in x2c-TZVPPall with diffuse s, p and d functions (on H, x2c-TZVPall with a diffuse s). Each electronic state is the lowest found in ωB97X-D3(BJ), and the other methods start from it. Open shells are unrestricted, and so is a singlet where that was found to lower it. The main method is ωB97M-V, whose VV10 term is added after convergence, and B2GP-PLYP is a double hybrid. Each species has the spin that is lowest in ωB97M-V, unless all three other functionals put another lower. PBE0, and r²SCAN more so, tend to spread a hole or an extra electron too widely, which makes such ions too stable. An anion counts only if it holds its electron, in ωB97M-V and at its own structure, since the energy of one that doesn't depends on the basis.", "shared_terms": "Every method's value includes the same spin–orbit shift, from two-component X2C with Boettger's screening, in a split-valence basis, with 30% exact and 70% non-collinear Slater exchange, whose spin part is scaled where a transition metal's spin would otherwise change. In tests that scaling itself lowered a state by up to 0.14 eV (2% of an ionisation energy), and which states had it isn't recorded. The shift can also miss much of a degenerate level's lowering, which matters most in small radicals of heavy metals. Adiabatic values and thresholds are for 0 K, with the same unscaled zero-point energies. Vertical ones have none. An affinity is positive where the anion lies below the neutral.", "neutrals_whose_search_was_refined_in_PBE0-D3(BJ)_in_dft": ["Ru(EtCp)(CO)2", "Ru(CO)2", "EtCp", "CO"]}, "checks_against_measurements": ["On 24 measured vertical ionisation energies of transition metals' compounds (d⁰ and d¹⁰ halides and oxides, metallocenes and two carbonyls), ωB97M-V is off by a mean of 0.22 eV (2.3%), which passes the limit of 5% that was set beforehand, as do its trends. It had no case like this one, so this counts as unchecked.", "On 23 measured adiabatic ionisation energies of transition metals' compounds (small oxides, carbonyls, Cp compounds and three monofluorides), ωB97M-V is off by a mean of 0.22 eV (2.9%), which passes the limit of 5% that was set beforehand, as do its trends. It had no case like this one, so this counts as unchecked.", "On 36 measured adiabatic electron affinities of transition metals' compounds (mostly oxides and carbonyls, with only two halides), ωB97M-V is off by a mean of 0.20 eV (9.8%), which passes the limit of 12% that was set beforehand, as do its trends. It had no case like this one, so this counts as unchecked.", "On 14 measured vertical detachment energies (two thirds of them of metal halides' closed-shell anions), ωB97M-V is off by a mean of 0.13 eV (2.7%), but that is too few to judge. It gave no value for 1 more. Its mean signed error is -2.0%, and its largest is 0.22 eV. Its differences between related molecules are 17% off, and 5 of the 5 that are clearly not zero have the right sign. The other methods' mean errors are PBE0-D3(BJ) 11.1% on 14, r²SCAN-D4 15.0% on 14, B2GP-PLYP-D3(BJ) 5.4% on 14, CCSD(T) 1.2% on 14.", "On 16 measured thresholds of dissociative ionisation (of halomethanes, three hydrides and three carbonyls), ωB97M-V is off by a mean of 0.25 eV (2.1%), which passes the limit of 3% that was set beforehand, as do its trends. It had no case like this one, so this counts as unchecked.", "Vertical affinities and the other thresholds have no check of their own."], "check_of_the_search": "120 of these molecules, of up to 25 atoms, were drawn at random and calculated again from other starts, with twice the search. Of 63 main-group ones, 59 kept their ionisation energies and adiabatic affinity within 0.05 eV (about 0.5% of an ionisation energy), and in 1 a value changed by over 0.2 eV or only one search found the ion. Of 57 with a transition metal, 54 kept their ionisation energies and adiabatic affinity within 0.05 eV (about 0.5% of an ionisation energy), and in none a value changed by over 0.2 eV or only one search found the ion.", "check_in_a_second_code": "Psi4 1.11 repeated ωB97M-V's single points for 56 small molecules drawn at random, from its own first guess and with no search for the electronic state. Of 99 adiabatic ionisation energies and affinities, 88 agree within 0.02 eV (about 0.2% of an ionisation energy, or 1% of an affinity), and 9 differ by over 0.1 eV. In 8 of those Psi4's total energies are the higher, as they would be if it stopped in a higher state. The median difference is 0.3 meV. ", "doubts": ["Some of these results are doubtful; see the notes after them."], "ionisation": {"vertical_ionisation_energy": {"eV": {"ωB97M-V": 6.94, "PBE0-D3(BJ)": 7.01, "r²SCAN-D4": 7.03, "B2GP-PLYP-D3(BJ)": 6.93}, "agreement": "They agree on its sign, and span 0.10 eV (1% of ωB97M-V's).", "of_which_eV": {"spin–orbit": -0.01}}, "adiabatic_ionisation_energy": {"the_ion_is": "rearranged", "eV": {"ωB97M-V": 6.53, "PBE0-D3(BJ)": 6.68, "r²SCAN-D4": 6.78, "B2GP-PLYP-D3(BJ)": 6.61}, "agreement": "They agree on its sign, and span 0.25 eV (4% of ωB97M-V's).", "of_which_eV": {"zero-point": 0.02, "spin–orbit": 0.0}}, "the_ion's_relaxation_from_the_neutral's_structure_in_ωB97M-V_eV": -0.44, "the_orbital_that_is_emptied_in_ωB97M-V": {"percent_on": {"Ru 4d": 42, "C 2p": 40, "Ru 5s": 7, "O 2p": 7}, "rms_radius_Å": 1.9, "without_that_electron_it_is_a": "singlet"}, "notes": ["Ru(EtCp)(CO)2⁺ has 1 new Ru–H contact at a bonding distance (2.02 Å).", "A spectrum is unlikely to show the adiabatic value, since that form is so unlike the neutral, and a barrier may lie between them.", "In ωB97M-V a singlet form of Ru(EtCp)(CO)2⁺ with the neutral's bonds lies 0.06 eV higher at 0 K, and gives an ionisation energy of 6.60 eV."]}, "attachment": {"vertical_electron_affinity": {"eV": {"ωB97M-V": 1.23, "PBE0-D3(BJ)": 1.24, "r²SCAN-D4": 1.28, "B2GP-PLYP-D3(BJ)": 1.61}, "agreement": "They agree on its sign, and span 0.38 eV (31% of ωB97M-V's).", "of_which_eV": {"spin–orbit": 0.0}}, "adiabatic_electron_affinity": {"eV": {"ωB97M-V": 1.69, "PBE0-D3(BJ)": 1.73, "r²SCAN-D4": 1.81, "B2GP-PLYP-D3(BJ)": 2.11}, "agreement": "They agree on its sign, and span 0.42 eV (25% of ωB97M-V's).", "of_which_eV": {"zero-point": 0.05, "spin–orbit": 0.0}}, "anion's_vertical_detachment_energy": {"eV": {"ωB97M-V": 2.22, "PBE0-D3(BJ)": 2.21, "r²SCAN-D4": 2.29, "B2GP-PLYP-D3(BJ)": 2.62}, "agreement": "They agree on its sign, and span 0.41 eV (18% of ωB97M-V's).", "of_which_eV": {"spin–orbit": -0.02}}, "the_ion's_relaxation_from_the_neutral's_structure_in_ωB97M-V_eV": -0.41, "the_extra_electron's_orbital_in_the_relaxed_anion_in_ωB97M-V": {"percent_on": {"Ru 4d": 79, "Ru 5s": 11, "C 2p": 6}, "rms_radius_Å": 1.4, "without_that_electron_it_is_a": "doublet"}}, "breaking": {"a_threshold_is": "The least energy that an electron has to bring, for two parts at rest in their lowest forms. An ion can appear later than that, since no barrier or rate of breaking is calculated, and attachment happens only at the molecule's resonances, which aren't calculated either. A negative threshold means that the step gives out energy. To break a bond into neutrals or an ion pair, an electron usually has to excite the molecule first, which can take several eV more than the energy given. Only the breaks that are listed were calculated, and another, such as one within a ligand or the loss of H2 or HX, may need less.", "breaks": [{"parts": [{"species": "Ru(CO)2", "name": "dicarbonylruthenium", "spins": {"Ru(CO)2": "singlet", "Ru(CO)2⁺": "doublet", "Ru(CO)2⁻": "doublet"}, "in_ωB97M-V_eV": {"adiabatic ionisation energy": 7.21, "adiabatic electron affinity": 1.18}}, {"species": "EtCp", "name": "ethylcyclopentadienyl radical", "spins": {"EtCp": "doublet", "EtCp⁺": "triplet", "EtCp⁻": "singlet"}, "in_ωB97M-V_eV": {"adiabatic ionisation energy": 7.92, "adiabatic electron affinity": 1.67}}], "thresholds": [{"bond dissociation energy at 0 K": "Ru(EtCp)(CO)2 → Ru(CO)2 + EtCp", "eV": {"ωB97M-V": 4.17, "PBE0-D3(BJ)": 4.06, "r²SCAN-D4": 4.03, "B2GP-PLYP-D3(BJ)": 4.22}, "agreement": "They agree on its sign, and span 0.19 eV (5% of ωB97M-V's).", "of_which_eV": {"zero-point": -0.15, "spin–orbit": 0.01}}, {"dissociative ionisation": "e⁻ + Ru(EtCp)(CO)2 → Ru(CO)2⁺ + EtCp + 2 e⁻", "eV": {"ωB97M-V": 11.38, "PBE0-D3(BJ)": 11.51, "r²SCAN-D4": 11.62, "B2GP-PLYP-D3(BJ)": 12.04}, "agreement": "They agree on its sign, and span 0.66 eV (6% of ωB97M-V's).", "of_which_eV": {"zero-point": -0.15, "spin–orbit": 0.0}, "dissociation_energy_of_Ru(EtCp)(CO)2⁺_into_these_in_ωB97M-V_eV": 4.85}, {"dissociative ionisation": "e⁻ + Ru(EtCp)(CO)2 → Ru(CO)2 + EtCp⁺ + 2 e⁻", "eV": {"ωB97M-V": 12.1, "PBE0-D3(BJ)": 11.88, "r²SCAN-D4": 11.79, "B2GP-PLYP-D3(BJ)": 12.02}, "agreement": "They agree on its sign, and span 0.31 eV (3% of ωB97M-V's).", "of_which_eV": {"zero-point": -0.12, "spin–orbit": 0.01}, "dissociation_energy_of_Ru(EtCp)(CO)2⁺_into_these_in_ωB97M-V_eV": 5.56}, {"dissociative attachment": "e⁻ + Ru(EtCp)(CO)2 → Ru(CO)2⁻ + EtCp", "eV": {"ωB97M-V": 2.99, "PBE0-D3(BJ)": 2.69, "r²SCAN-D4": 2.53, "B2GP-PLYP-D3(BJ)": 2.84}, "agreement": "They agree on its sign, and span 0.46 eV (15% of ωB97M-V's).", "of_which_eV": {"zero-point": -0.2, "spin–orbit": -0.01}, "dissociation_energy_of_Ru(EtCp)(CO)2⁻_into_these_in_ωB97M-V_eV": 4.69}, {"dissociative attachment": "e⁻ + Ru(EtCp)(CO)2 → Ru(CO)2 + EtCp⁻", "eV": {"ωB97M-V": 2.51, "PBE0-D3(BJ)": 2.45, "r²SCAN-D4": 2.45, "B2GP-PLYP-D3(BJ)": 2.49}, "agreement": "They agree on its sign, and span 0.06 eV (2% of ωB97M-V's).", "of_which_eV": {"zero-point": -0.17, "spin–orbit": 0.01}, "dissociation_energy_of_Ru(EtCp)(CO)2⁻_into_these_in_ωB97M-V_eV": 4.2}, {"ion pair": "e⁻ + Ru(EtCp)(CO)2 → Ru(CO)2⁺ + EtCp⁻ + e⁻", "eV": {"ωB97M-V": 9.72, "PBE0-D3(BJ)": 9.9, "r²SCAN-D4": 10.05, "B2GP-PLYP-D3(BJ)": 10.31}, "agreement": "They agree on its sign, and span 0.59 eV (6% of ωB97M-V's).", "of_which_eV": {"zero-point": -0.17, "spin–orbit": 0.0}}]}, {"parts": [{"species": "Ru(EtCp)(CO)", "name": "carbonyl(ethylcyclopentadienyl)ruthenium", "spins": {"Ru(EtCp)(CO)": "doublet", "Ru(EtCp)(CO)⁺": "singlet", "Ru(EtCp)(CO)⁻": "triplet"}, "in_ωB97M-V_eV": {"adiabatic ionisation energy": 6.21, "adiabatic electron affinity": 1.06}}, {"species": "CO", "name": "carbon monoxide", "spins": {"CO": "singlet", "CO⁺": "doublet"}, "in_ωB97M-V_eV": {"adiabatic ionisation energy": 14.21}, "notes": ["No form of CO⁻ was found that holds its electron and lies less than 1 eV above CO, in ωB97X-D3(BJ) and without zero-point energy."]}], "thresholds": [{"bond dissociation energy at 0 K": "Ru(EtCp)(CO)2 → Ru(EtCp)(CO) + CO", "eV": {"ωB97M-V": 2.11, "PBE0-D3(BJ)": 2.43, "r²SCAN-D4": 2.58, "B2GP-PLYP-D3(BJ)": 2.49}, "agreement": "They agree on its sign, and span 0.47 eV (22% of ωB97M-V's).", "of_which_eV": {"zero-point": -0.12, "spin–orbit": -0.01}}, {"dissociative ionisation": "e⁻ + Ru(EtCp)(CO)2 → Ru(EtCp)(CO)⁺ + CO + 2 e⁻", "eV": {"ωB97M-V": 8.32, "PBE0-D3(BJ)": 8.72, "r²SCAN-D4": 8.95, "B2GP-PLYP-D3(BJ)": 8.66}, "agreement": "They agree on its sign, and span 0.63 eV (8% of ωB97M-V's).", "of_which_eV": {"zero-point": -0.08, "spin–orbit": -0.01}, "dissociation_energy_of_Ru(EtCp)(CO)2⁺_into_these_in_ωB97M-V_eV": 1.79}, {"dissociative ionisation": "e⁻ + Ru(EtCp)(CO)2 → Ru(EtCp)(CO) + CO⁺ + 2 e⁻", "eV": {"ωB97M-V": 16.33, "PBE0-D3(BJ)": 16.4, "r²SCAN-D4": 16.41, "B2GP-PLYP-D3(BJ)": 16.51}, "agreement": "They agree on its sign, and span 0.18 eV (1% of ωB97M-V's).", "of_which_eV": {"zero-point": -0.11, "spin–orbit": -0.01}, "dissociation_energy_of_Ru(EtCp)(CO)2⁺_into_these_in_ωB97M-V_eV": 9.79}, {"dissociative attachment": "e⁻ + Ru(EtCp)(CO)2 → Ru(EtCp)(CO)⁻ + CO", "eV": {"ωB97M-V": 1.05, "PBE0-D3(BJ)": 1.26, "r²SCAN-D4": 1.29, "B2GP-PLYP-D3(BJ)": 1.14}, "agreement": "They agree on its sign, and span 0.24 eV (23% of ωB97M-V's).", "of_which_eV": {"zero-point": -0.18, "spin–orbit": 0.0}, "dissociation_energy_of_Ru(EtCp)(CO)2⁻_into_these_in_ωB97M-V_eV": 2.74}, {"ion pair": "e⁻ + Ru(EtCp)(CO)2 → Ru(EtCp)(CO)⁻ + CO⁺ + e⁻", "eV": {"ωB97M-V": 15.26, "PBE0-D3(BJ)": 15.24, "r²SCAN-D4": 15.12, "B2GP-PLYP-D3(BJ)": 15.17}, "agreement": "They agree on its sign, and span 0.14 eV (1% of ωB97M-V's).", "of_which_eV": {"zero-point": -0.17, "spin–orbit": 0.0}}]}], "notes": ["In ωB97M-V the lowest dissociative ionisation here is e⁻ + Ru(EtCp)(CO)2 → Ru(EtCp)(CO)⁺ + CO + 2 e⁻, at 8.32 eV. It's the lowest in the other methods too.", "In ωB97M-V the lowest dissociative attachment here is e⁻ + Ru(EtCp)(CO)2 → Ru(EtCp)(CO)⁻ + CO, at 1.05 eV. It's the lowest in the other methods too."]}, "structures": [{"species": "Ru(EtCp)(CO)2", "spin": "doublet", "⟨S²⟩_in_ωB97M-V": 0.75, "in_ωB97X-D3(BJ)": {"parts": [{"part": "Ru", "count": 1, "Hirshfeld_charge_e": 0.24, "Hirshfeld_spin": 0.71}, {"part": "EtCp", "count": 1, "distances_Å": {"Ru–C": [2.234, 2.239, 2.239, 2.246, 2.276]}, "Hirshfeld_charge_e": -0.04, "Hirshfeld_spin": 0.13}, {"part": "CO", "count": 2, "distances_Å": {"Ru–C": 1.881}, "Hirshfeld_charge_e": -0.1, "Hirshfeld_spin": 0.08}], "angles_degrees": {"C–Ru–C": [93], "C–Ru–EtCp": [128, 130]}, "zero_point_energy_eV": 4.329, "atoms_Å": "Ru 0.000 0.000 0.000; C 0.785 -1.481 -1.484; C -0.490 -1.038 -1.930; C -1.714 -1.878 -2.184; C -1.828 -3.111 -1.290; C -0.387 0.383 -2.167; C 0.954 0.790 -1.909; C 1.674 -0.346 -1.446; H 1.051 -2.503 -1.218; H -1.702 -2.187 -3.244; H -2.605 -1.241 -2.063; H -2.754 -3.665 -1.506; H -0.985 -3.802 -1.446; H -1.835 -2.823 -0.227; H -1.189 1.017 -2.545; H 1.345 1.803 -1.998; H 2.727 -0.369 -1.168; C 0.740 -0.657 1.600; O 1.201 -1.130 2.539; C -1.728 0.073 0.730; O -2.812 0.045 1.110"}}, {"species": "Ru(EtCp)(CO)2⁺", "spin": "singlet", "spins_relaxed": ["singlet", "triplet"], "starts_relaxed": {"by the learned potential": 34, "by DFT": 3}, "in_ωB97X-D3(BJ)": {"parts": [{"part": "Ru", "count": 1, "Hirshfeld_charge_e": 0.39}, {"part": "EtCp", "count": 1, "distances_Å": {"Ru–C": [2.158, 2.177, 2.18, 2.183, 2.184]}, "Hirshfeld_charge_e": 0.48}, {"part": "CO", "count": 2, "distances_Å": {"Ru–C": 1.939}, "Hirshfeld_charge_e": 0.07}], "angles_degrees": {"C–Ru–C": [92], "C–Ru–EtCp": [126]}, "zero_point_energy_eV": 4.35, "atoms_Å": "Ru 0.000 0.000 0.000; C -1.149 -0.583 -1.763; C 0.116 -0.038 -2.154; C 0.316 1.388 -2.609; C 0.676 2.205 -1.351; C 1.156 -0.876 -1.631; C 0.528 -1.923 -0.879; C -0.890 -1.742 -0.955; H -2.127 -0.182 -2.029; H -0.612 1.762 -3.065; H 1.113 1.468 -3.361; H 0.443 3.273 -1.472; H 0.023 1.971 -0.441; H 1.733 2.116 -1.074; H 2.227 -0.737 -1.778; H 1.036 -2.731 -0.350; H -1.637 -2.392 -0.500; C 1.312 -0.110 1.424; O 2.106 -0.247 2.218; C -1.459 0.248 1.252; O -2.351 0.321 1.946"}}, {"species": "Ru(EtCp)(CO)2⁻", "spin": "singlet", "spins_relaxed": ["singlet", "triplet"], "starts_relaxed": {"by the learned potential": 30, "by DFT": 4}, "in_ωB97X-D3(BJ)": {"parts": [{"part": "Ru", "count": 1, "Hirshfeld_charge_e": 0.13}, {"part": "EtCp", "count": 1, "distances_Å": {"Ru–C": [2.262, 2.266, 2.284, 2.29, 2.3]}, "Hirshfeld_charge_e": -0.48}, {"part": "CO", "count": 2, "distances_Å": {"Ru–C": 1.833}, "Hirshfeld_charge_e": -0.33}], "angles_degrees": {"C–Ru–C": [88], "C–Ru–EtCp": [135, 137]}, "zero_point_energy_eV": 4.279, "atoms_Å": "Ru 0.000 0.000 0.000; C 0.371 -1.497 -1.684; C -0.938 -0.936 -1.833; C -2.250 -1.681 -1.836; C -2.282 -2.900 -0.914; C -0.790 0.469 -2.098; C 0.594 0.786 -2.078; C 1.310 -0.425 -1.800; H 0.612 -2.546 -1.519; H -2.486 -1.998 -2.870; H -3.046 -0.978 -1.540; H -3.273 -3.386 -0.933; H -1.535 -3.651 -1.218; H -2.051 -2.602 0.120; H -1.609 1.168 -2.276; H 1.031 1.772 -2.233; H 2.393 -0.517 -1.715; C 1.142 0.494 1.346; O 1.887 0.807 2.195; C -1.329 -0.071 1.251; O -2.209 -0.142 2.024"}}], "notes_on_the_results": {"doubts": ["ωB97M-V lies 0.34 eV outside the other functionals' range for e⁻ + Ru(EtCp)(CO)2 → Ru(EtCp)(CO)⁺ + CO + 2 e⁻ (and over 0.3 eV for 1 more threshold), so the main value is unsure. In smaller compounds of transition metals where it did so, CCSD(T) usually lay towards the others.", "The methods disagree on the spin of EtCp⁺: the singlet is lower in ωB97M-V, by up to 0.08 eV. The relaxed EtCp⁺ is taken as the triplet in every method."]}, "run_times": ["ωB97X-D3(BJ) relaxations of a neutral species, with its vibrations, and its single points in four functionals and with spin–orbit coupling, and its ions at that structure, its Hartree–Fock orbitals and its dipole in small fields, in PySCF, 2 runs (19 to 21 atoms): 1,972 to 2,334 s each on 16 vCPUs (AMD EPYC).", "search over the ions' shapes, conformers and spins, with the learned potential OrbMol-v2, 4 runs (5 to 21 atoms): 17 to 233 s each on 4 vCPUs (AMD EPYC).", "ωB97X-D3(BJ) relaxations of a cation, with its vibrations, and its single points in four functionals and with spin–orbit coupling, in PySCF, 2 runs (19 to 21 atoms): 996 to 1,493 s each on 16 vCPUs (AMD EPYC).", "ωB97X-D3(BJ) relaxations of an anion, with its vibrations, and its single points in four functionals and with spin–orbit coupling, in PySCF, 2 runs (19 to 21 atoms): 2,186 to 2,461 s each on 16 vCPUs (AMD EPYC).", "ωB97X-D3(BJ) relaxations of a cation, with its vibrations, and its single points in four functionals and with spin–orbit coupling, in PySCF, 2 runs (16 to 21 atoms): 622 to 804 s each on 8 vCPUs (AMD EPYC).", "ωB97X-D3(BJ) relaxations of a neutral species, with its vibrations, and its single points in four functionals and with spin–orbit coupling, and its ions at that structure, its Hartree–Fock orbitals and its dipole in small fields, in PySCF, 2 runs (2 to 5 atoms): 21 to 616 s each on 4 vCPUs (AMD EPYC).", "ωB97X-D3(BJ) relaxations of a cation, with its vibrations, and its single points in four functionals and with spin–orbit coupling, in PySCF, 2 runs (2 to 5 atoms): 26 to 617 s each on 4 vCPUs (AMD EPYC).", "ωB97X-D3(BJ) relaxations of an anion, with its vibrations, and its single points in four functionals and with spin–orbit coupling, in PySCF (5 atoms): 1,019 s on 4 vCPUs (AMD EPYC).", "ωB97X-D3(BJ) relaxations of a neutral species, with its vibrations, and its single points in four functionals and with spin–orbit coupling, and its ions at that structure, its Hartree–Fock orbitals and its dipole in small fields, in PySCF (16 atoms): 939 s on 8 vCPUs (AMD EPYC).", "ωB97X-D3(BJ) relaxations of an anion, with its vibrations, and its single points in four functionals and with spin–orbit coupling, in PySCF (16 atoms): 391 s on 8 vCPUs (Intel Xeon).", "search over shapes, conformers and spins, with the learned potential OrbMol-v2 (19 atoms): 118 s on 4 vCPUs (AMD EPYC).", "ωB97X-D3(BJ) relaxations of an anion, in PySCF (2 atoms): 14 s on 4 vCPUs (AMD EPYC)."]}